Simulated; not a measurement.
{"formula": "Mg6Ag5Ge", "space_group": "P2/m", "property": "relaxed structure and formation energy", "method": {"name": "r²SCAN", "program": "dft", "known_error": "On alloys and other crystals with few anions or none in our tests, it missed measured formation enthalpies by 0.05 eV per atom and volumes by 1.5% on average. Its competing phases and elements may have used any of our builds. Put on one zero, their energies agreed within 0.13 meV per atom in nine of ten, but about one magnetic run in fifty ended in another state."}, "notes": ["The hull is built from a list of measured and predicted phases of these elements, in the same method. Most of those were relaxed by a learned potential and then loosely by DFT, which in a few left the potential's cell as it was.", "In our tests the cohesive energies of 22 transition metals missed by 0.4 eV per atom on average, and a compound carries its elements' errors in proportion.", "The states at the Fermi level are averaged over about 0.1 eV.", "A label such as Mg1 counts that element's sites, in the structure's order.", "The formation energy is relative to hcp Mg, fcc Ag and diamond Ge.", "Our list of phases has no other structure of this formula, so none was compared."], "structure": {"cell": {"a": 4.628, "b": 6.752, "c": 7.321, "beta": 107.65}, "sites": [["Mg", "2i", 0, 0.251, 0], ["Mg", "4o", 0.3326, 0.2462, 0.6658], ["Ag", "1d", 0.5, 0, 0], ["Ag", "2m", 0.1632, 0, 0.3263], ["Ag", "2n", 0.173, 0.5, 0.3448], ["Ge", "1e", 0.5, 0.5, 0]], "relaxed_in": "r²SCAN", "before_relaxation": {"source": "a calculated one from the Alexandria database", "space_group": "P2/m", "cell": {"a": 4.766, "b": 6.552, "c": 7.517, "beta": 107.66}, "sites": [["Mg", "2i", 0, 0.2515, 0], ["Mg", "4o", 0.3285, 0.2482, 0.664], ["Ag", "1d", 0.5, 0, 0], ["Ag", "2m", 0.1676, 0, 0.3278], ["Ag", "2n", 0.1732, 0.5, 0.3392], ["Ge", "1e", 0.5, 0.5, 0]]}}, "values": {"formation_energy_eV_per_atom": -0.183, "energy_above_hull_meV_per_atom": 50, "cohesive_energy_eV_per_atom": 2.56, "band_gap_eV": 0.0, "states_at_fermi_level_per_eV_per_atom": 0.31, "unenhanced_sommerfeld_coefficient_mJ_per_K2_per_mol_of_atoms": 0.73, "density_g_per_cm3": 5.77, "volume_Å3_per_atom": 18.17, "magnetic_order": "none", "dimensions_of_bonding": 3, "is_polar": false, "nearest_neighbours_Å": {"Mg–Ag": 2.82, "Mg–Ge": 2.86}, "neighbours": {"Mg1": "6 Ag (2 at 2.84, 2 at 2.87 and 2 at 2.93 Å), 2 Ge at 2.86 Å and 6 Mg at 3.26 to 3.39 Å", "Mg2": "7 Ag at 2.82 to 2.89 Å, 1 Ge at 2.89 Å and 5 Mg at 3.25 to 3.33 Å", "Ag1": "8 Mg (4 at 2.86 and 4 at 2.87 Å), 4 Ag (2 at 3.22 and 2 at 3.27 Å) and 2 Ge at 3.38 Å", "Ag2": "8 Mg (2 at 2.84, 4 at 2.85 and 2 at 2.89 Å) and 6 Ag at 3.22 to 3.38 Å", "Ag3": "8 Mg (2 at 2.82, 4 at 2.88 and 2 at 2.93 Å), 4 Ag (1 at 3.15, 1 at 3.19 and 2 at 3.38 Å) and 2 Ge at 3.31 and 3.36 Å", "Ge": "8 Mg (4 at 2.86 and 4 at 2.89 Å) and 6 Ag (2 at 3.31, 2 at 3.36 and 2 at 3.38 Å)"}, "lowest_mixture_of_other_formulas": [{"formula": "MgAg", "space_group": "Pm-3m", "share_of_atoms": 0.583, "formation_energy_eV_per_atom": -0.211, "structure_is_from": "the Materials Project"}, {"formula": "Mg2Ge", "space_group": "Fm-3m", "share_of_atoms": 0.25, "formation_energy_eV_per_atom": -0.351, "structure_is_from": "the Materials Project"}, {"formula": "MgAg3", "space_group": "Cmcm", "share_of_atoms": 0.167, "formation_energy_eV_per_atom": -0.13, "structure_is_by_analogy": true}], "energy_above_that_mixture_meV_per_atom": 50}, "notes_on_the_results": {"notes": ["DFT reaches this structure both by itself and after a learned potential has taken the relaxation's first steps. No distortion of lower symmetry was looked for, except any that an order of spins or orbitals brings, so the crystal may be unstable against one.", "The relaxed crystal is itself among the listed phases, one from Alexandria.", "No lower state came from starting with parallel spins."]}, "run_times": {"relaxation_and_ground_state": ["The learned potential PET-MAD, first guess at the structure, which DFT may not use (12 atoms): 15 s on 4 vCPUs (AMD EPYC).", "r²SCAN single point, 3 runs (12 atoms): from 14 s (144 k-points, light settings) to 18 s (54 k-points, spin-polarised) on 4 vCPUs (AMD EPYC), summing to 49 s.", "r²SCAN single point, 2 runs (12 atoms, 144 k-points, spin-polarised, light settings): 10 to 11 s each on 16 vCPUs (AMD EPYC).", "r²SCAN relaxation, 3 runs (12 atoms): from 11 s (60 k-points, 7 steps) to 43 s (400 k-points, 4 steps) on 16 vCPUs (AMD EPYC), summing to 72 s.", "r²SCAN single point with band energies (12 atoms, 192 k-points, bands at 320 k-points): 38 s on 16 vCPUs (AMD EPYC).", "Together these used 39 vCPU-minutes."]}}